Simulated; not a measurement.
{"formula": "Na3LiTh2Se6", "space_group": "C2/m", "property": "refractive index and optical absorption", "method": {"name": "r²SCAN+rVV10 by independent particles, moved to HSE06's gap, without excitons, local fields, phonons or spin–orbit coupling", "program": "dft", "known_error": "In our tests on 54 crystals with direct gaps over 1.2 eV, it missed the refractive index measured below the gap by 3% on average, while Abbe numbers were about a quarter too high, and absorption near the edge was often only half the measured."}, "notes": ["The onsets share the error of HSE06's gap. In our tests on 150 semiconductors to which it gave 1 to 4 eV, HSE06 missed the measured gap by 0.3 eV on average, and was up to about 1 eV too narrow in ionic ones.", "Coordinates of k are in the reciprocal axes of the conventional cell.", "The remaining notes are on the crystal's structure and ground state.", "The gap in r²SCAN+rVV10 is typically 20 to 30% too narrow, by our tests."], "structure": {"cell": {"a": 7.294, "b": 12.621, "c": 7.254, "beta": 109.54}, "sites": [["Na", "2a", 0, 0, 0], ["Na", "4g", 0, 0.3368, 0], ["Li", "2d", 0, 0.5, 0.5], ["Th", "4h", 0, 0.1671, 0.5], ["Se", "4i", 0.2407, 0, 0.7367], ["Se", "8j", 0.2478, 0.3311, 0.7362]], "relaxed_in": "r²SCAN+rVV10", "starting_structure": "a calculated one from the Alexandria database"}, "values": {"refractive_index_at_long_wavelengths": 2.36, "electronic_permittivity": 5.55, "refractive_index_at_589_nm": 2.51, "refractive_index_at_589_nm_by_polarisation": {"perpendicular to the ab plane": 2.41, "along b": 2.56, "along a": 2.56}, "birefringence_at_long_wavelengths": 0.115, "birefringence_at_589_nm": 0.149, "abbe_number": 11, "onset_of_direct_absorption_at_1_per_μm_eV": 3.43, "onset_above_band_gap_eV": 0.32, "onset_of_direct_absorption_at_10_per_μm_eV": 3.68, "direct_absorption_at_589_nm_per_μm": 0, "efficiency_of_an_ideal_solar_cell_0.5_μm_thick_by_direct_absorption_percent": 1.6}, "ground_state": {"method": "r²SCAN+rVV10", "program": "dft", "energy_above_hull_meV_per_atom": 9, "magnetic_order": "none"}, "notes_on_the_results": {"notes": ["Every transition is moved up by 0.37 eV, which makes the least direct gap 3.11 eV, as in HSE06. That is also its band gap.", "The transition across r²SCAN+rVV10's least direct gap, at the zone-boundary point k = (0, 1, 0), is forbidden or nearly so: its Kane energy 2|p|²/m is under 0.01 eV. The first transition at that point whose mean Kane energy is 1 eV or more lies 0.59 eV higher.", "Direct absorption that is under 1 per μm, but can still matter in a thick piece, begins at the least direct gap of 3.11 eV.", "Some polarisation reaches 1 per μm at 3.35 eV, and at 3.47 eV all of them do, a spread of 0.12 eV. The first polarisation lies at 33° from c and the last along b, 90° apart.", "Up to 10 eV, the mean ε₂, smoothed by 0.1 eV, has peaks of 7.8 at 3.9 eV, 8.2 at 5.0 eV and 8.0 at 7.5 eV.", "Sunlight (AM1.5G) offers 1.3 mA/cm² above the band gap of 3.11 eV, of which a film 500 nm thick on a mirror, with no reflection at its front, absorbs 0.6. With only the radiative loss of a perfect absorber with that gap, a film's efficiency would be 1.6%.", "Spin–orbit coupling, which is left out, narrows the band gap by 0.06 eV, but hardly changes the least direct one."]}, "run_times": {"this_property": ["HSE06 single point with band energies (12 atoms, 36 k-points, bands at 6 k-points): 41 s on 16 vCPUs (Intel Xeon).", "r²SCAN+rVV10 single point with independent-particle optics (12 atoms, 4×4×4 k-mesh, 156 bands, k·p interpolation between the k-points): 1.7 min on 4 vCPUs (Intel Xeon).", "r²SCAN+rVV10 single point with independent-particle optics (12 atoms, 4×4×4 k-mesh, 1 k-point for the optics, 49 empty bands): 39 s on 4 vCPUs (AMD EPYC).", "Together these used 20 vCPU-minutes."]}}